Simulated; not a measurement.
{"formula": "CaSn2S3", "space_group": "I4/mmm", "property": "infrared spectrum", "method": {"name": "r²SCAN, from the harmonic vibrations at Γ and the Born charges", "program": "dft", "known_error": "In our tests of r²SCAN on 200 measured infrared and Raman lines of 41 crystals, half of the frequencies were within 1.6% and nine in ten within 7%, soft ones worst, but no intensity was compared with a measurement."}, "notes": ["By symmetry, the optical modes are 2A1g + 2Eg, seen in Raman spectra alone; and 3A2u + 3Eu, seen in infrared spectra alone.", "Only a few kinds of bond are examined in naming a mode's motion, so it may also stretch others.", "The lines are at their harmonic, transverse frequencies, and a negative one is imaginary. Stability away from Γ wasn't calculated. Intensities are areas, averaged over directions and for a mole of the formula as it's written. A relative one has the largest as 100, and is null where symmetry forbids the line. Brackets give the direction of the field that is absorbed. Only the main shares of the kinetic energy are given.", "The values leave out spin–orbit coupling."], "caution": "Some of these results are doubtful; see the notes after them.", "values": {"infrared_active_lines": 6, "strongest_line_cm-1": null, "as_calculated_for_the_unstable_structure": {"strongest_line_cm-1": null, "its_intensity_km_per_mol": null, "total_intensity_km_per_mol": 6794, "highest_polar_longitudinal_frequency_cm-1": 275, "lines": [{"frequency_cm-1": -85, "symmetry": "Eg", "relative_intensity": null, "raman_active": true, "kinetic_energy": "S 80%, Sn 20%"}, {"frequency_cm-1": -71, "symmetry": "Eu (⊥ c)", "relative_intensity": 100, "raman_active": false, "kinetic_energy": "S 72%, Sn 26%"}, {"frequency_cm-1": 55, "symmetry": "Eg", "relative_intensity": null, "raman_active": true, "kinetic_energy": "Sn 80%, S 20%"}, {"frequency_cm-1": 78, "symmetry": "A2u (∥ c)", "relative_intensity": 25, "raman_active": false, "kinetic_energy": "S 59%, Sn 34%"}, {"frequency_cm-1": 87, "symmetry": "Eu (⊥ c)", "relative_intensity": 3, "raman_active": false, "kinetic_energy": "Ca 48%, S 42%"}, {"frequency_cm-1": 88, "symmetry": "A1g", "relative_intensity": null, "raman_active": true, "kinetic_energy": "Sn 92%"}, {"frequency_cm-1": 199, "symmetry": "A1g", "relative_intensity": null, "raman_active": true, "kinetic_energy": "S 92%", "motion": "stretches Ca–S"}, {"frequency_cm-1": 201, "symmetry": "A2u (∥ c)", "relative_intensity": 4, "raman_active": false, "kinetic_energy": "S 59%, Ca 39%"}, {"frequency_cm-1": 213, "symmetry": "Eu (⊥ c)", "relative_intensity": 12, "raman_active": false, "kinetic_energy": "S 60%, Ca 40%", "motion": "stretches Ca–S"}, {"frequency_cm-1": 222, "symmetry": "A2u (∥ c)", "relative_intensity": 7, "raman_active": false, "kinetic_energy": "S 57%, Ca 43%", "motion": "stretches Ca–S"}]}}, "structure": {"cell": {"a": 4.086, "c": 17.423}, "sites": [["Ca", "2a", 0, 0, 0], ["Sn", "4e", 0, 0, 0.3358], ["S", "2b", 0, 0, 0.5], ["S", "4e", 0, 0, 0.1625]], "relaxed_in": "r²SCAN", "starting_structure": "a calculated one from the Alexandria database"}, "ground_state": {"method": "r²SCAN", "program": "dft", "energy_above_hull_meV_per_atom": 75, "magnetic_order": "none"}, "notes_on_the_results": {"notes": ["The mode at 71i cm⁻¹ would give the strongest line if its frequency were real. No line or strength counts as a value, since the structure is unstable.", "The Born charges, as means over directions and each element's atoms, are 2.14 for Ca, 5.09 for Sn and −4.10 for S. A line's dipole needn't follow from the mean Born charges, since their principal values run from −5.52 to −2.02 for S.", "An imaginary frequency means that in r²SCAN the crystal would distort along that vibration. Moving the atoms along the vibration at 85i cm⁻¹ would lower the space group to C2/m, or further, depending on how its components are combined.", "The remaining notes are on the crystal's structure and ground state.", "In r²SCAN, a gap as narrow as this crystal's is often half the real one, or less."]}, "run_times": {"this_property": ["r²SCAN DFPT Γ-point phonons, permittivity and Born charges with their ground state (6 atoms, 243 k-points, 1,125-point k-mesh for the density and further k-points of its own for the field's response): 48 s on 16 vCPUs (Intel Xeon)."]}}